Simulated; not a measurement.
{"formula": "CaMnZnH6", "space_group": "P6_3/mmc", "property": "refractive index and optical absorption", "method": {"name": "r²SCAN by independent particles, moved to HSE06's gap, without excitons, local fields, phonons or spin–orbit coupling", "program": "dft", "known_error": "We have no test on magnets, and in our tests on 54 other crystals with direct gaps over 1.2 eV, it missed the refractive index measured below the gap by 3% on average."}, "notes": ["HSE06 can hold up moments and open a false gap in a compound that is really a metal, as many with one d electron or a mixed valence are.", "The onsets share the error of HSE06's gap. In our tests on 44 magnetic insulators of 3d metals, HSE06 missed the measured gap, mostly an edge of absorption, by 0.7 eV on average, and was usually too wide.", "The remaining notes are on the crystal's structure and ground state.", "r²SCAN can choose the wrong magnetic order, or give one to a crystal that really has none."], "caution": "Some of these results are doubtful; see the notes after them.", "values": {"refractive_index_at_long_wavelengths": 2.49, "electronic_permittivity": 6.2, "refractive_index_at_589_nm": 3.09, "refractive_index_at_589_nm_by_polarisation": {"across c": 3.3, "along c": 2.61}, "birefringence_at_long_wavelengths": 0.246, "birefringence_at_589_nm": 0.74, "abbe_number": null, "onset_of_direct_absorption_at_1_per_μm_eV": 1.82, "onset_above_band_gap_eV": 0.28, "onset_of_direct_absorption_at_10_per_μm_eV": 2.2, "direct_absorption_at_589_nm_per_μm": 6.3, "efficiency_of_an_ideal_solar_cell_0.5_μm_thick_by_direct_absorption_percent": 21.2}, "structure": {"cell": {"a": 4.476, "c": 8.888}, "sites": [["Ca", "2a", 0, 0, 0], ["Mn", "2c", "1/3", "2/3", 0.25], ["Zn", "2d", "1/3", "2/3", 0.75], ["H", "12k", 0.4822, 0.9644, 0.1229]], "relaxed_in": "r²SCAN", "starting_structure": "a calculated one from the Alexandria database"}, "ground_state": {"method": "r²SCAN", "program": "dft", "energy_above_hull_meV_per_atom": 69, "magnetic_order": "antiferromagnetic"}, "notes_on_the_results": {"notes": ["Every transition is moved up by 1.25 eV, which makes the least direct gap 1.76 eV, as in HSE06. The band gap in HSE06 is 1.55 eV, and without phonons nothing is absorbed between the two.", "The transition across r²SCAN's least direct gap is weak: its Kane energy 2|p|²/m is 0.06 eV, as a mean over polarisations (0.08 across c and 0.00 along c). That is summed over the 2 transitions within about 0.03 eV of the lowest. The first transition at that point whose mean Kane energy is 1 eV or more lies 2.52 eV higher.", "Some polarisation reaches 1 per μm at 1.76 eV, and at 2.01 eV all of them do, a spread of 0.25 eV. By axis, it is first reached at 1.79 eV across c and 2.01 eV along c.", "Up to 9 eV, the mean ε₂, smoothed by 0.1 eV, has peaks of 5.4 at 2.5 eV, 2.9 at 3.8 eV, 6.6 at 5.7 eV and 8.3 at 6.4 eV.", "Light of 589 nm lies above the direct gap, so the index there is the real part of a complex one, which we haven't tested and which can change fast with the wavelength. The mean index doesn't rise from 656 nm to 486, where it is 2.87 and 2.57, so it has no Abbe number.", "Sunlight (AM1.5G) offers 27.4 mA/cm² above the band gap of 1.55 eV, of which a film 500 nm thick on a mirror, with no reflection at its front, absorbs 18.6 by direct transitions. With only the radiative loss of a perfect absorber with that gap, a film's efficiency would be 21.2%. That is as uncertain as the absorption near the edge.", "The shift exceeds the gap that it corrects, so the strength of the absorption near the edge is uncertain. Where that absorption is strong, the index is uncertain too, even at long wavelengths. In a magnet one shift for all transitions is crude, and those within an ion's own shell, which colour many such crystals, are missing. Its magnetic order, with its orbitals, has less symmetry than the given structure, and so adds to any difference between polarisations. Domains, or warmth, would average that part out.", "The order of its spins splits polarisations that the given structure makes alike, so the spread of the onsets is unsure, and the birefringence may owe something to that order.", "The remaining notes are on the crystal's structure and ground state.", "In its magnetic order, a distortion strains the crystal by up to 0.5% and shifts atoms by up to 0.05 Å, which is averaged out in the structure that is given.", "Without a U, the gap in r²SCAN of a compound with moments on an open d shell can be several times too narrow."]}, "run_times": {"this_property": ["HSE06 single point with band energies (72 atoms, 3×3×3 k-mesh, bands at 8 k-points, spin-polarised): 4.4 min on 32 vCPUs (Intel Xeon).", "r²SCAN single point with independent-particle optics (72 atoms, 144 k-points, 412 bands, k·p interpolation between the k-points, spin-polarised): 8.6 min on 16 vCPUs (Intel Xeon).", "r²SCAN single point with independent-particle optics (72 atoms, 144 k-points, 1 k-point for the optics, 164 empty bands, spin-polarised): 5.0 min on 16 vCPUs (Intel Xeon).", "Together these used 6.0 vCPU-hours."]}}